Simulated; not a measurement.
{"formula": "Ni3Fe(PO4)4", "space_group": "Pm", "property": "electric field gradients and quadrupole couplings", "method": {"name": "r²SCAN+U (U = 2.4 eV on Ni and 2.5 eV on Fe)", "program": "our DFT code", "known_error": "In our tests on 74 crystals, none a known magnet or with a U, 83 quadrupole couplings lay typically 10% from the measured ones, but small ones can be far off, and in four salts with nearly degenerate d orbitals Fe's Mössbauer splittings were mostly 1.6 to 3 times too large."}, "notes": ["The gradients are for atoms at rest. Vzz is the tensor's principal value of largest size. A coupling is the size of eQVzz/h, for the isotope's tabulated quadrupole moment Q (Stone, IAEA, INDC(NDS)-0833, 2021). A site's number counts its element's sites in the structure's order.", "The gradients are those of the magnetic state, whose order, uneven filling of the orbitals or slight distortion can give a site a gradient or an asymmetry that the structure's symmetry forbids. Where it makes a site's atoms differ, the largest is given. An NQR line leaves out the hyperfine field of that order, which would split it.", "The remaining notes are on the crystal's structure and ground state.", "r²SCAN+U can choose the wrong magnetic order, or give one to a crystal that really has none."], "caution": "Some of these results are doubtful; see the notes after them.", "values": {"sites": {"Ni1": {"Vzz_1e21_V_per_m2": 1.87, "asymmetry": 0.37, "isotope": "61Ni", "quadrupole_coupling_size_MHz": 7.33, "highest_NQR_line_MHz": 3.75}, "Ni2": {"Vzz_1e21_V_per_m2": 1.97, "asymmetry": 0.98, "isotope": "61Ni", "quadrupole_coupling_size_MHz": 7.72, "highest_NQR_line_MHz": 4.43}, "Ni3": {"Vzz_1e21_V_per_m2": 2.17, "asymmetry": 0.36, "isotope": "61Ni", "quadrupole_coupling_size_MHz": 8.48, "highest_NQR_line_MHz": 4.33}, "Fe": {"Vzz_1e21_V_per_m2": 5.51, "asymmetry": 0.91}, "P1": {"Vzz_1e21_V_per_m2": 1.45, "asymmetry": 0.63}, "P2": {"Vzz_1e21_V_per_m2": 1.39, "asymmetry": 0.76}, "P3": {"Vzz_1e21_V_per_m2": 1.46, "asymmetry": 0.6}, "P4": {"Vzz_1e21_V_per_m2": 2.33, "asymmetry": 0.72}, "O1": {"Vzz_1e21_V_per_m2": 10.2, "asymmetry": 0.91, "Vzz_axis": "at 30° to its shortest bond (to P)", "isotope": "17O", "quadrupole_coupling_size_MHz": 6.32, "highest_NQR_line_MHz": 1.7}, "O2": {"Vzz_1e21_V_per_m2": 10.4, "asymmetry": 0.91, "Vzz_axis": "at 31° to its shortest bond (to P)", "isotope": "17O", "quadrupole_coupling_size_MHz": 6.41, "highest_NQR_line_MHz": 1.72}, "O3": {"Vzz_1e21_V_per_m2": -9.98, "asymmetry": 1.0, "isotope": "17O", "quadrupole_coupling_size_MHz": 6.18, "highest_NQR_line_MHz": 1.63}, "O4": {"Vzz_1e21_V_per_m2": 10.3, "asymmetry": 0.95, "Vzz_axis": "at 27° to its shortest bond (to P)", "isotope": "17O", "quadrupole_coupling_size_MHz": 6.39, "highest_NQR_line_MHz": 1.7}, "O5": {"Vzz_1e21_V_per_m2": 8.61, "asymmetry": 0.69, "Vzz_axis": "along c", "isotope": "17O", "quadrupole_coupling_size_MHz": 5.33, "highest_NQR_line_MHz": 1.48}, "O6": {"Vzz_1e21_V_per_m2": 10.6, "asymmetry": 0.71, "Vzz_axis": "at 28° to its shortest bond (to P)", "isotope": "17O", "quadrupole_coupling_size_MHz": 6.59, "highest_NQR_line_MHz": 1.83}, "O7": {"Vzz_1e21_V_per_m2": 9.01, "asymmetry": 0.34, "Vzz_axis": "at 13° to its shortest bond (to P)", "isotope": "17O", "quadrupole_coupling_size_MHz": 5.58, "highest_NQR_line_MHz": 1.64}, "O8": {"Vzz_1e21_V_per_m2": 10.1, "asymmetry": 0.84, "Vzz_axis": "at 28° to its shortest bond (to P)", "isotope": "17O", "quadrupole_coupling_size_MHz": 6.27, "highest_NQR_line_MHz": 1.7}, "O9": {"Vzz_1e21_V_per_m2": -9.88, "asymmetry": 0.61, "Vzz_axis": "at 82° to its shortest bond (to P)", "isotope": "17O", "quadrupole_coupling_size_MHz": 6.12, "highest_NQR_line_MHz": 1.73}, "O10": {"Vzz_1e21_V_per_m2": -10.8, "asymmetry": 0.51, "Vzz_axis": "at 85° to its shortest bond (to P)", "isotope": "17O", "quadrupole_coupling_size_MHz": 6.69, "highest_NQR_line_MHz": 1.92}, "O11": {"Vzz_1e21_V_per_m2": 7.8, "asymmetry": 0.99, "isotope": "17O", "quadrupole_coupling_size_MHz": 4.83, "highest_NQR_line_MHz": 1.28}, "O12": {"Vzz_1e21_V_per_m2": -10.7, "asymmetry": 0.52, "Vzz_axis": "at 84° to its shortest bond (to P)", "isotope": "17O", "quadrupole_coupling_size_MHz": 6.61, "highest_NQR_line_MHz": 1.89}}}, "structure": {"cell": {"a": 4.713, "b": 5.69, "c": 9.635, "beta": 90.23}, "sites": [["Ni", "1a", 0, 0, 0], ["Ni", "1a", 0.3647, 0, 0.5021], ["Ni", "1b", 0.5002, 0.5, 0.9514], ["Fe", "1b", 0.8721, 0.5, 0.4532], ["P", "1a", 0.5431, 0, 0.8188], ["P", "1a", 0.8235, 0, 0.3171], ["P", "1b", 0.0476, 0.5, 0.1311], ["P", "1b", 0.32, 0.5, 0.6406], ["O", "1a", 0.1439, 0, 0.3383], ["O", "1a", 0.2224, 0, 0.8379], ["O", "1a", 0.5988, 0, 0.6632], ["O", "1a", 0.767, 0, 0.1613], ["O", "1b", 0.1021, 0.5, 0.2866], ["O", "1b", 0.2564, 0.5, 0.7949], ["O", "1b", 0.635, 0.5, 0.6147], ["O", "1b", 0.7267, 0.5, 0.1121], ["O", "2c", 0.165, 0.2921, 0.5647], ["O", "2c", 0.2012, 0.2897, 0.0592], ["O", "2c", 0.6735, 0.2102, 0.3903], ["O", "2c", 0.6983, 0.2095, 0.8915]], "relaxed_in": "r²SCAN+U (U = 2.4 eV on Ni and 2.5 eV on Fe)", "starting_structure": "a calculated one from the Alexandria database"}, "ground_state": {"method": "r²SCAN+U", "program": "our DFT code", "energy_above_hull_meV_per_atom": 117, "magnetic_order": "ferromagnetic"}, "notes_on_the_results": {"notes": ["By Löwdin's projections, O10's p orbital along the axis of Vzz holds 1.84 electrons, and the two across it 1.61 each on average; O12's p orbital along the axis of Vzz holds 1.83 electrons, and the two across it 1.61 each on average; O6's p orbital along the axis of Vzz holds 1.53 electrons, and the two across it 1.76 each on average. These counts move charge from anions to cations, so they compare only between sites with like neighbours, and to about 0.03 electron. In our tests such counts followed large changes of a gradient, but not always those of about 10%.", "The gradient at Ni1, Ni2 and Ni3 is less sure than the known error says. In our repeats of gradients over 0.3 × 10²¹ V/m² that passed our other checks, our DFT code's and VASP's sizes differed by over a quarter at 17 of 48 sites of Ni and 12 of 44 of Ir, against 4% of all others.", "At Ni1, Ni2, Ni3, Fe, P1, P2, P3 and P4, a coarser mesh of k-points may change the gradient by up to a quarter, or by 0.04 × 10²¹ V/m² where it is small.", "Where the asymmetry is near 1, Vzz's sign and axis say little.", "The remaining notes are on the crystal's structure and ground state.", "The electrons with a U may settle in several states, and this is the lowest that a search found in this cell.", "The ground state's Fermi level lies about 0.7 eV below a gap of about 1.7 eV, with 3 holes between them for every 24 atoms.", "The crystal comes out as a metal with its U, which suits insulators: a U favours moments, and an order of charges or orbitals that would open a gap can be missed."]}, "run_times": {"this_property": ["Our DFT code, r²SCAN+U single point with electric field gradients, 2 runs (24 atoms, spin-polarised): 2.6 min (378 k-points) and 5.2 min (720 k-points) on 16 vCPUs (AMD EPYC).", "Our DFT code, r²SCAN+U single point (24 atoms, 392 k-points, spin-polarised): 3.5 min on 16 vCPUs (AMD EPYC).", "Together these used 3.0 vCPU-hours."]}}